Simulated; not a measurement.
{"formula": "CdPH", "space_group": "Ama2", "property": "orbital make-up of the electronic states", "method": {"name": "r²SCAN, with Löwdin's projections of the states", "program": "our DFT code", "known_error": "In our tests on 61 crystals, our DFT code and VASP agreed within 0.05 eV on a centre and 1 point on a share nine times in ten, but another choice of orbitals often changes a share by 10 to 60% of itself, and typically moves a centre by 0.1 eV, or by 0.3 for an early metal's d and 0.7 for a metal's p."}, "notes": ["Our DFT code projects the states on free atoms' orbitals, made orthogonal by Löwdin's method, and our own script averages over energy, so counts and shares are approximate.", "A shell's centre is the mean energy of the middle 80% of its filled states, over all its element's atoms, and its marks are the means around their 10% and 90% points. Its count includes its share of the bonds, so a formally empty shell has one too.", "In our tests against measurement (in arXiv:1505.05245 and arXiv:2007.11150), r²SCAN put the d states of Zn and Cd 1.6 to 3.2 eV too high.", "Energies are from the valence-band top, and states are counted down to −12 eV, or −17 for Cd 4d and P 3p. A shell may have gaps between its marks, so its centre is a mean and needn't be a level. Weight in a distant band can pull a mark far out, and the centre too.", "The shares of the highest filled and the lowest empty state are means over any states that are degenerate with them. Those within 0.3 eV can differ, since a flatter band nearby can outweigh that state."], "caution": "Some of these results are doubtful; see the notes after them.", "values": {"filled_shells": {"Cd 4d": {"electrons_per_atom": 10.0, "centre_eV": -8.65, "lower_mark_eV": -9.0, "upper_mark_eV": -8.3}, "P 3p": {"electrons_per_atom": 4.3, "centre_eV": -2.88, "lower_mark_eV": -6.0, "upper_mark_eV": -0.9}, "H 1s": {"electrons_per_atom": 1.0, "centre_eV": -7.26, "lower_mark_eV": -11.6, "upper_mark_eV": -3.4}}, "shares_within_0.3_eV_of_the_valence_band_top_percent": {"P 3p": 90, "Cd 4d": 4, "the rest": 6}, "shares_within_0.3_eV_of_the_conduction_band_bottom_percent": {"P 3p": 6, "the rest": 94}, "shares_of_the_highest_filled_state_percent": {"P 3p": 94, "Cd 4d": 4, "the rest": 2}, "shares_of_the_lowest_empty_state_percent": {"the rest": 100}}, "structure": {"cell": {"a": 6.6, "b": 5.774, "c": 5.815}, "sites": [["Cd", "4a", 0, 0, 0], ["P", "4b", 0.25, 0.2201, 0.2909], ["H", "4b", 0.25, 0.0458, 0.4631]], "relaxed_in": "r²SCAN", "starting_structure": "a calculated one from the Alexandria database"}, "ground_state": {"method": "r²SCAN", "program": "our DFT code", "energy_above_hull_meV_per_atom": 20, "magnetic_order": "none"}, "notes_on_the_results": {"notes": ["The rest of the states lies in shells that aren't named, such as most elements' outer s, or in no orbital, as between the atoms. At the conduction-band bottom it is so large that the named shells are a poor description. Most metals' empty p shells aren't projected on, so their neighbours' counts and shares take in part of that weight.", "The remaining notes are on the crystal's structure and ground state.", "In r²SCAN, a gap as narrow as this crystal's is often half the real one, or less."]}, "run_times": {"this_property": ["Our DFT code, r²SCAN single point with density of states (6 atoms, 245 k-points, 1,764-point k-mesh for the density of states): 20 s on 16 vCPUs (Intel Xeon)."]}}